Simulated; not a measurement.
{"formula": "Sb2O3(TeO3)2", "space_group": "P2_1/c", "property": "relaxed structure and formation energy", "method": {"name": "r²SCAN", "program": "our DFT code", "known_error": "On oxides and halides in our tests, it missed measured formation enthalpies by 0.07 eV per atom and volumes by 1% on average. Its competing phases and elements may have used any of our builds. Put on one zero, their energies agreed within 0.13 meV per atom in nine of ten, but about one magnetic run in fifty ended in another state."}, "notes": ["The values with spin–orbit coupling rest on a further run, with no atom moved. All the others leave it out. In our tests on six compounds, our DFT code and VASP differed by 0.01 eV per atom on average in the coupling's effect on the formation energy.", "The hull is built from a list of measured and predicted phases of these elements, in the same method. Most of those were relaxed by a learned potential and then loosely by DFT, which in a few left the potential's cell as it was.", "A label such as Sb1 counts that element's sites, in the structure's order.", "The formation energy is relative to rhombohedral Sb, trigonal Te and O₂ molecules.", "The gap in r²SCAN is typically 20 to 30% too narrow, by our tests."], "structure": {"cell": {"a": 6.971, "b": 7.515, "c": 14.327, "beta": 103.94}, "sites": [["Sb", "4e", 0.0534, 0.2072, 0.9352], ["Sb", "4e", 0.376, 0.0076, 0.6046], ["Te", "4e", 0.1193, 0.6509, 0.821], ["Te", "4e", 0.4763, 0.0797, 0.8431], ["O", "2a", 0, 0, 0], ["O", "2d", 0.5, 0, 0.5], ["O", "4e", 0.084, 0.5932, 0.6894], ["O", "4e", 0.1079, 0.0874, 0.3559], ["O", "4e", 0.1941, 0.1975, 0.5586], ["O", "4e", 0.1956, 0.687, 0.0494], ["O", "4e", 0.2784, 0.0377, 0.7274], ["O", "4e", 0.3023, 0.079, 0.9245], ["O", "4e", 0.3983, 0.6738, 0.8327], ["O", "4e", 0.4538, 0.1752, 0.3175]], "relaxed_in": "r²SCAN", "before_relaxation": {"source": "a calculated one from the Open Quantum Materials Database", "space_group": "P2_1/c", "cell": {"a": 6.792, "b": 7.438, "c": 14.392, "beta": 104.13}, "sites": [["Sb", "4e", 0.0544, 0.2092, 0.9347], ["Sb", "4e", 0.3851, 0.0112, 0.6086], ["Te", "4e", 0.0979, 0.6642, 0.8201], ["Te", "4e", 0.4894, 0.0835, 0.8452], ["O", "2a", 0, 0, 0], ["O", "2d", 0.5, 0, 0.5], ["O", "4e", 0.0776, 0.5887, 0.6902], ["O", "4e", 0.1068, 0.0777, 0.3597], ["O", "4e", 0.1771, 0.1907, 0.562], ["O", "4e", 0.2164, 0.7022, 0.0553], ["O", "4e", 0.2734, 0.0377, 0.7297], ["O", "4e", 0.3195, 0.0868, 0.9323], ["O", "4e", 0.3918, 0.6919, 0.8362], ["O", "4e", 0.4392, 0.1698, 0.3093]]}}, "values": {"formation_energy_eV_per_atom": -1.27, "energy_above_hull_meV_per_atom": 27, "cohesive_energy_eV_per_atom": 3.98, "band_gap_eV": 3.25, "gap_is_direct": false, "least_direct_gap_eV": 3.29, "density_g_per_cm3": 5.86, "volume_Å3_per_atom": 14.01, "magnetic_order": "none", "formation_energy_with_spin_orbit_eV_per_atom": -1.254, "band_gap_with_spin_orbit_eV": 3.24, "least_direct_gap_with_spin_orbit_eV": 3.28, "dimensions_of_bonding": 3, "is_polar": false, "nearest_neighbours_Å": {"Te–O": 1.87, "Sb–O": 1.9}, "neighbours": {"Sb1 and Sb2": "6 O at 1.90 to 2.04 Å [SbO₆ octahedron, angles 83 to 98°]", "Te1 and Te2": "3 O at 1.87 to 1.92 Å [TeO₃ trigonal pyramid]", "O1 and O2": "2 Sb at 1.90 Å (180° apart)", "O3, O4, O7, O8, O9 and O10": "1 Te at 1.87 to 1.92 Å and 1 Sb at 1.98 to 2.04 Å (Te–O–Sb 116 to 156°)", "O5 and O6": "2 Sb at 1.92 to 1.97 Å (137 to 139° apart)"}, "shortest_distances_of_other_pairs_Å": {"Sb–Sb": 3.59}, "lowest_mixture_of_other_formulas": [{"formula": "Sb2O5", "space_group": "C2/c", "share_of_atoms": 0.538, "formation_energy_eV_per_atom": -1.415}, {"formula": "TeO2", "space_group": "P4_32_12", "share_of_atoms": 0.462, "formation_energy_eV_per_atom": -1.056, "structure_is_from": "the Materials Project"}], "energy_above_that_mixture_meV_per_atom": -20}, "notes_on_the_results": {"notes": ["DFT reaches this structure both by itself and after a learned potential has taken the relaxation's first steps. No distortion of lower symmetry was looked for, except any that an order of spins or orbitals brings, so the crystal may be unstable against one.", "Through its 6 O, each Sb shares corners with 3 Sb (Sb–O–Sb 137 to 180°) and 3 Te. Through its 3 O, each Te shares corners with 3 Sb.", "The crystal lies 27 meV per atom above another structure of this formula, one from the Materials Project in space group P2_1/c too but with its atoms arranged differently. That structure has a formation energy of −1.296 eV per atom and 14.3 Å³ per atom, and is listed with 104 atoms in its primitive cell. On its own mesh of k-points, that structure's gap is 3.6 eV in r²SCAN.", "No moments survive from a start with parallel spins.", "The band gap is indirect, from the zone-boundary point k = (0.5, 0.5, −0.5) to Γ. The least direct gap lies at Γ. Here k is in the reciprocal axes of the conventional cell."]}, "run_times": {"relaxation_and_ground_state": ["The learned potential PET-MAD, first guess at the structure, which DFT may not use (52 atoms): 17 s on 4 vCPUs (Intel Xeon).", "Our DFT code, r²SCAN single point, 3 runs (52 atoms): from 15 s (18 k-points, spin-polarised) to 18 s (60 k-points) on 16 vCPUs, summing to 48 s.", "Our DFT code, r²SCAN single point (52 atoms, 12 k-points): 39 s on 4 vCPUs (Intel Xeon).", "Our DFT code, r²SCAN relaxation, 2 runs (52 atoms): 21 s (12 k-points, 7 steps) and 28 s (18 k-points, 6 steps) on 16 vCPUs (Intel Xeon).", "Our DFT code, r²SCAN single point with band energies, 3 runs (52 atoms, 18 k-points): from 8 s (bands at 8 k-points) to 24 s (bands at 60 k-points) on 16 vCPUs (AMD EPYC), summing to 45 s.", "Our DFT code, r²SCAN+SOC single point with band energies (52 atoms, 12 k-points, bands at 13 k-points): 92 s on 16 vCPUs (Intel Xeon).", "Together these used 66 vCPU-minutes."]}}